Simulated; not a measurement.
{"formula": "Nb4CS5", "space_group": "C2/m", "property": "Bader charges", "method": {"name": "r²SCAN, with Bader's analysis of the density", "program": "our DFT code", "known_error": "In our tests on over 100 crystals, our DFT code's and VASP's mean charges of an element differed by 0.01 e in the median, and by about 0.3 e at most, in perchlorates, where our DFT code's match a calculation with all the electrons."}, "notes": ["Sites are numbered by element in the order of the structure's list, and are given only where an element's atoms differ by 0.05 e or more.", "A Bader charge is not an oxidation state: in a salt it's usually smaller, and in an alloy it also counts how the atoms share the space.", "Our own script averages the atoms' charges, and gives any maximum of the density on a bond between two like atoms of a non-metal or metalloid to those atoms.", "Electrons between the atoms, as in an electride, count as an atom's unless the density has a maximum there."], "structure": {"cell": {"a": 15.269, "b": 3.377, "c": 6.933, "beta": 103.23}, "sites": [["Nb", "4i", 0.1424, 0, 0.0746], ["Nb", "4i", 0.4988, 0, 0.2119], ["C", "2a", 0, 0, 0], ["S", "2c", 0, 0, 0.5], ["S", "4i", 0.329, 0, 0.1678], ["S", "4i", 0.3381, 0, 0.6616]], "relaxed_in": "r²SCAN", "starting_structure": "a calculated one from the Alexandria database"}, "values": {"mean_charges_e": {"Nb": 1.71, "C": -1.96, "S": -0.98}, "charges_of_unlike_sites_e": {"S1": -1.07, "S2": -1.01, "S3": -0.89}, "mean_basin_volumes_Å3": {"Nb": 12.2, "C": 11.7, "S": 22.7}}, "ground_state": {"method": "r²SCAN", "program": "our DFT code", "energy_above_hull_meV_per_atom": 57, "magnetic_order": "none"}, "run_times": {"this_property": ["Our DFT code, r²SCAN single point with Bader charges (10 atoms, 525 k-points): 10 s on 16 vCPUs (AMD EPYC)."]}}